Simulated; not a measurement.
{"formula": "AgAu7In2Bi2", "space_group": "C2/m", "property": "electric field gradients and quadrupole couplings", "method": {"name": "r²SCAN", "program": "dft", "known_error": "These runs use's own PAW data, which differ from the ground state's."}, "notes": ["Spin–orbit coupling is left out, which can move the gradients at and beside Au, In and Bi. In our tests it moved some heavy elements' by next to nothing, and Bi's in Bi₂Se₃ by over half."], "caution": "Some of these results are doubtful; see the notes after them.", "structure": {"cell": {"a": 5.866, "b": 5.863, "c": 15.5, "beta": 93.83}, "sites": [["Ag", "2a", 0, 0, 0], ["Au", "2b", 0, 0.5, 0], ["Au", "4i", 0.3475, 0, 0.5712], ["Au", "8j", 0.2249, 0.2505, 0.8657], ["In", "4i", 0.4513, 0, 0.7441], ["Bi", "4i", 0.1377, 0, 0.3991]], "relaxed_in": "r²SCAN", "starting_structure": "a calculated one from the Alexandria database"}, "values": {"sites": {"Ag": {"Vzz_1e21_V_per_m2": null}, "Au1": {"Vzz_1e21_V_per_m2": -2.63, "asymmetry": 0.36, "isotope": "197Au", "quadrupole_coupling_size_MHz": 34.7, "highest_NQR_line_MHz": 17.7}, "Au2": {"Vzz_1e21_V_per_m2": -11.9, "asymmetry": 0.82, "isotope": "197Au", "quadrupole_coupling_size_MHz": 158, "highest_NQR_line_MHz": 87.3}, "Au3": {"Vzz_1e21_V_per_m2": -3.26, "asymmetry": 0.92, "isotope": "197Au", "quadrupole_coupling_size_MHz": 43.1, "highest_NQR_line_MHz": 24.4}, "In": {"Vzz_1e21_V_per_m2": -15.3, "asymmetry": 0.18, "isotope": "115In", "quadrupole_coupling_size_MHz": 285, "highest_NQR_line_MHz": 47.4}, "Bi": {"Vzz_1e21_V_per_m2": -19.6, "asymmetry": 0.36, "Vzz_axis": "towards a neighbouring Au", "isotope": "209Bi", "quadrupole_coupling_size_MHz": 200, "highest_NQR_line_MHz": 33.0}}}, "ground_state": {"method": "r²SCAN", "program": "dft", "energy_above_hull_meV_per_atom": 84, "magnetic_order": "none"}, "notes_on_the_results": {"notes": ["The gradients are for atoms at rest. Vzz is the tensor's principal value of largest size. A coupling is the size of eQVzz/h, for the isotope's tabulated quadrupole moment Q (Stone, IAEA, INDC(NDS)-0833, 2021, and for Bi arXiv:2503.19488). A site's number counts its element's sites in the structure's order.", "In 10²¹ V/m², Vzz comes out as +0.15 (asymmetry 0.59) at Ag. That isn't given as a value, since it changes much with the k-points.", "At Bi, a coarser mesh of k-points changes the gradient by 8%.", "By Löwdin's projections in the DFT code, Bi's p orbital along the axis of Vzz holds 1.12 electrons, and the two across it 1.04 each on average. These counts move charge from anions to cations, so they compare only between sites with like neighbours, and to about 0.03 electron. In our tests an imbalance of under 0.2 electron followed the gradient poorly.", "The gradient at Au1, Au2 and Au3 is less sure than the known error says. Those of linear gold(I) were 11 to 38% too small, and those of square-planar gold(III) up to 1.9 mm/s off, most of all where the measured one is near zero.", "At Au1, Au2, Au3 and In, a coarser mesh of k-points may change the gradient by up to a quarter, or by 0.04 × 10²¹ V/m² where it is small.", "Where the asymmetry is near 1, Vzz's sign and axis say little."]}, "run_times": {"this_property": ["r²SCAN single point with electric field gradients (12 atoms, 726 k-points): 37 s on 16 vCPUs (Intel Xeon).", "r²SCAN single point with electric field gradients on a coarser k-mesh as a check (12 atoms, 392 k-points): 81 s on 4 vCPUs (Intel Xeon).", "r²SCAN single point (12 atoms, 392 k-points): 17 s on 16 vCPUs (AMD EPYC).", "Together these used 20 vCPU-minutes."]}}